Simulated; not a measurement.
{"formula": "CaAgSF", "space_group": "P4/nmm", "property": "spin–orbit splittings at the band edges", "method": {"name": "r²SCAN with spin–orbit coupling", "program": "dft", "known_error": "In our tests on 11 semiconductors with no atom heavier than tellurium, r²SCAN's split-off energies were typically 5% under the measured ones (in Carrier and Wei, arXiv:cond-mat/0403409), while its gaps are usually too narrow, and its spin splittings have had only one test against measurement (Sakano et al., arXiv:1205.3005)."}, "notes": ["The bands, and so the gap, were made self-consistent with spin–orbit coupling, with no atom moved.", "The crystal has an inversion, which with time reversal keeps every level twofold, so no band's spins are split.", "The remaining notes are on the crystal's structure and ground state.", "r²SCAN puts Cu's and Ag's filled d levels too high, so such a compound's gap is typically 0.6 to 1.1 eV too narrow, and can close."], "structure": {"origin_choice": 2, "cell": {"a": 3.913, "c": 8.941}, "sites": [["Ag", "2a", 0.75, 0.25, 0], ["Ca", "2c", 0.25, 0.25, 0.3554], ["S", "2c", 0.25, 0.25, 0.7931], ["F", "2b", 0.75, 0.25, 0.5]], "relaxed_in": "r²SCAN", "starting_structure": "a calculated one from the Alexandria database"}, "values": {"r²SCAN_gap_without_the_coupling_eV": 1.71, "r²SCAN_gap_with_the_coupling_eV": 1.7, "valence_top_at": "Γ", "conduction_bottom_at": "Γ", "valence_spin_splitting_meV": 0, "valence_spin_splitting_coefficient_α_eV_Å": 0, "conduction_spin_splitting_meV": 0, "conduction_spin_splitting_coefficient_α_eV_Å": 0}, "ground_state": {"method": "r²SCAN", "program": "dft", "energy_above_hull_meV_per_atom": 39, "magnetic_order": "none"}, "notes_on_the_results": {"notes": ["Without the coupling, neither edge is a threefold level that lies clear of the other bands, so no split-off energy is given."]}, "run_times": {"this_property": ["r²SCAN+SOC single point with band energies (8 atoms, 64 k-points, with a search for the band edges over many further k-points): 7 s on 16 vCPUs (AMD EPYC)."]}}